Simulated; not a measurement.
{"formula": "ZrPt5", "space_group": "Cmmm", "property": "orbital make-up of the electronic states", "method": {"name": "r²SCAN, with Löwdin's projections of the states", "program": "our DFT code", "known_error": "In our tests on 61 crystals, our DFT code and VASP agreed within 0.05 eV on a centre and 1 point on a share nine times in ten, but another choice of orbitals often changes a share by 10 to 60% of itself, and typically moves a centre by 0.1 eV, or by 0.3 for an early metal's d and 0.7 for a metal's p."}, "notes": ["Our DFT code projects the states on free atoms' orbitals, made orthogonal by Löwdin's method, and our own script averages over energy, so counts and shares are approximate.", "A shell's centre is the mean energy of the middle 80% of its filled states, over all its element's atoms, and its marks are the means around their 10% and 90% points. Its count includes its share of the bonds, so a formally empty shell has one too.", "Energies are from the Fermi level, and states are counted down to −12 eV, or −17 for Zr 4d. A shell may have gaps between its marks, so its centre is a mean and needn't be a level. Weight in a distant band can pull a mark far out, and the centre too.", "Densities of states are of both spins, and are converged to about 5%, except beside narrow peaks and in dips. Those at the Fermi level are averaged over about 0.1 eV, so beside a steep edge they take in its tail.", "The rest of the states lies in shells that aren't named, such as most elements' outer s, or in no orbital, as between the atoms. Most metals' empty p shells aren't projected on, so their neighbours' counts and shares take in part of that weight.", "These states are calculated without spin–orbit coupling, which would split Pt 5d."], "values": {"filled_shells": {"Zr 4d": {"electrons_per_atom": 2.9, "centre_eV": -3.82, "lower_mark_eV": -6.3, "upper_mark_eV": -1.3}, "Pt 5d": {"electrons_per_atom": 9.0, "centre_eV": -3.47, "lower_mark_eV": -5.9, "upper_mark_eV": -1.0}}, "states_at_the_fermi_level_per_eV_per_atom": 0.65, "mean_states_per_eV_per_atom_in_ranges_from_the_fermi_level": {"−1.5 to 0 eV": 0.89, "−0.3 to 0 eV": 0.86, "0 to 0.3 eV": 0.6, "0 to 1.5 eV": 0.38}, "shares_at_the_fermi_level_percent": {"Pt 5d": 80, "Zr 4d": 7, "the rest": 13}, "states_at_the_fermi_level_per_eV_per_atom_of_its_element": {"Zr 4d": 0.26, "Pt 5d": 0.63}}, "structure": {"cell": {"a": 3.96, "b": 12.054, "c": 4.022}, "sites": [["Zr", "2a", 0, 0, 0], ["Pt", "2c", 0.5, 0, 0.5], ["Pt", "4i", 0, 0.3382, 0], ["Pt", "4j", 0, 0.1681, 0.5]], "relaxed_in": "r²SCAN", "starting_structure": "a calculated one, made by putting other elements into a structure from the Materials Project or the Crystallography Open Database and relaxing it with the learned potential PET-OMat"}, "ground_state": {"method": "r²SCAN", "program": "our DFT code", "energy_above_hull_meV_per_atom": 13, "magnetic_order": "none"}, "notes_on_the_results": {"notes": ["Within 1.5 eV of the Fermi level the density of states, per eV and atom and averaged over about 0.1 eV, is highest (1.28) at −1.45 eV. Within 1.5 eV of the Fermi level it is lowest (0.20) at +1.15 eV."]}, "run_times": {"this_property": ["Our DFT code, r²SCAN single point with density of states (6 atoms, 900 k-points, 5,184-point k-mesh for the density of states): 26 s on 16 vCPUs (AMD EPYC)."]}}